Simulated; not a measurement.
{"formula": "YSc5Ni6", "space_group": "Cmmm", "property": "relaxed structure and formation energy", "method": {"name": "r²SCAN", "program": "dft", "known_error": "On alloys and other crystals with few anions or none in our tests, it missed measured formation enthalpies by 0.05 eV per atom and volumes by 1.5% on average. Its competing phases and elements may have used any of our builds. Put on one zero, their energies agreed within 0.13 meV per atom in nine of ten, but about one magnetic run in fifty ended in another state."}, "notes": ["A learned potential took the relaxation's first steps, and DFT finished it. No distortion of lower symmetry was looked for, except any that an order of spins or orbitals brings, so the crystal may be unstable against one.", "The hull is built from a list of measured and predicted phases of these elements, in the same method. Most of those were relaxed by a learned potential and then loosely by DFT, which in a few left the potential's cell as it was.", "In our tests the cohesive energies of 22 transition metals missed by 0.4 eV per atom on average, and a compound carries its elements' errors in proportion.", "The states at the Fermi level are averaged over about 0.1 eV.", "A label such as Sc1 counts that element's sites, in the structure's order.", "The formation energy is relative to hcp Y (ferromagnetic in r²SCAN, unlike the real metal; the moments lower that metal by about 40 meV per Y atom), hcp Sc (ferromagnetic in r²SCAN, unlike the real metal; the moments lower that metal by about 40 meV per Sc atom) and ferromagnetic fcc Ni.", "Our list of phases has no other structure of this formula, so none was compared."], "structure": {"cell": {"a": 4.49, "b": 13.52, "c": 6.391}, "sites": [["Y", "2a", 0, 0, 0], ["Sc", "2d", 0, 0, 0.5], ["Sc", "4i", 0, 0.3304, 0], ["Sc", "4j", 0, 0.3336, 0.5], ["Ni", "4l", 0, 0.5, 0.2679], ["Ni", "8n", 0, 0.1724, 0.2563]], "relaxed_in": "r²SCAN", "before_relaxation": {"source": "a calculated one from the Alexandria database", "space_group": "Cmmm", "cell": {"a": 4.561, "b": 13.704, "c": 6.338}, "sites": [["Y", "2a", 0, 0, 0], ["Sc", "2d", 0, 0, 0.5], ["Sc", "4i", 0, 0.3306, 0], ["Sc", "4j", 0, 0.3338, 0.5], ["Ni", "4l", 0, 0.5, 0.2674], ["Ni", "8n", 0, 0.1727, 0.2558]]}}, "values": {"formation_energy_eV_per_atom": -0.426, "energy_above_hull_meV_per_atom": 25, "cohesive_energy_eV_per_atom": 4.77, "band_gap_eV": 0.0, "states_at_fermi_level_per_eV_per_atom": 0.65, "unenhanced_sommerfeld_coefficient_mJ_per_K2_per_mol_of_atoms": 1.54, "density_g_per_cm3": 5.7, "volume_Å3_per_atom": 16.17, "magnetic_order": "none", "dimensions_of_bonding": 3, "is_polar": false, "nearest_neighbours_Å": {"Sc–Ni": 2.68, "Y–Ni": 2.82}, "neighbours": {"Y": "8 Ni (4 at 2.82 and 4 at 2.85 Å) and 6 Sc (2 at 3.20 and 4 at 3.21 Å)", "Sc1": "8 Ni (4 at 2.69 and 4 at 2.80 Å), 4 Sc at 3.18 Å and 2 Y at 3.20 Å", "Sc2": "8 Ni (2 at 2.69, 4 at 2.78 and 2 at 2.86 Å), 4 Sc (2 at 3.12 and 2 at 3.20 Å) and 2 Y at 3.21 Å", "Sc3": "8 Ni (2 at 2.68, 2 at 2.69 and 4 at 2.73 Å) and 6 Sc (2 at 3.18, 2 at 3.19 and 2 at 3.20 Å)", "Ni1": "6 Sc (4 at 2.69 and 2 at 2.86 Å), 2 Y at 2.82 Å and 5 Ni (1 at 2.97 and 4 at 3.24 Å)", "Ni2": "7 Sc at 2.68 to 2.80 Å, 1 Y at 2.85 Å and 6 Ni at 3.07 to 3.28 Å"}, "lowest_mixture_of_other_formulas": [{"formula": "ScNi", "space_group": "Pm-3m", "share_of_atoms": 0.833, "formation_energy_eV_per_atom": -0.466, "structure_is_from": "the Materials Project"}, {"formula": "YNi", "space_group": "Pnma", "share_of_atoms": 0.167, "formation_energy_eV_per_atom": -0.374, "structure_is_from": "the Materials Project"}], "energy_above_that_mixture_meV_per_atom": 25}, "notes_on_the_results": {"notes": ["The relaxed crystal is itself among the listed phases, one from Alexandria.", "No lower state came from starting with parallel or opposed spins."]}, "run_times": {"relaxation_and_ground_state": ["The learned potential PET-OMat, first guess at the structure, which DFT may not use (12 atoms): 7 s on 4 vCPUs (AMD EPYC).", "r²SCAN single point, 9 runs (12 atoms): from 7 s (162 k-points, light settings) to 31 s (162 k-points, spin-polarised, light settings) on 4 vCPUs (AMD EPYC), summing to 3.2 min.", "r²SCAN single point, 3 runs: from 14 s (12 atoms, 480 k-points) to 30 s (24 atoms, 81 k-points, spin-polarised, light settings) on 16 vCPUs (AMD EPYC), summing to 61 s.", "r²SCAN relaxation, 2 runs (12 atoms, 5 steps): 12 s (192 k-points) and 17 s (480 k-points) on 16 vCPUs.", "r²SCAN single point with band energies (12 atoms, 216 k-points, bands at 214 k-points): 12 s on 16 vCPUs (AMD EPYC).", "Together these used 40 vCPU-minutes."]}}